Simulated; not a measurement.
{"formula": "Ba3Hf2S7", "space_group": "I4/mmm", "property": "surface energy and band edges", "of": {"face": "(1 0 1)", "termination": "half a plane of S, with HfS at 0.48 Å, S at 0.96 Å and Ba at 1.55 Å beneath it as cut"}, "method": {"name": "r²SCAN+rVV10 on a slab, with HSE06 for the band edges that are marked so", "program": "dft", "known_error": "In our tests on ten faces, ionisation energies were on average 0.4 eV off in HSE06 and 0.8 in r²SCAN, and up to 1.1 and 1.7 too low (MgO), and seven faces' affinities 0.3 and 0.4 eV off on average, and up to 0.9 and 1.2; the surface energy is untested."}, "notes": ["The cut leaves half of one plane on each side, and a face that ends in a whole plane can have very different values.", "The cut breaks 15.5 Ba–S (3.30 to 3.53 Å) and 4.7 Hf–S (2.48 to 2.55 Å) bonds per nm², for the two new faces together.", "The slab is bare and stoichiometric. A learned potential (PET-OMat) chose its cut and starting positions, from which r²SCAN+rVV10 relaxed it, with its middle held. A reconstruction may have been missed.", "The values leave out spin–orbit coupling."], "caution": "The crystal's structure or ground state is in some doubt; see the notes after the results.", "values": {"surface_energy_J_per_m2": 0.75, "ionisation_energy_eV": 5.33, "electron_affinity_eV": 4.31, "ionisation_energy_hse06_eV": 5.64, "electron_affinity_hse06_eV": 4.14, "gap_at_face_eV": 1.02, "tensile_surface_stress_averaged_over_directions_N_per_m": 0.8, "outer_atoms_move_out_from_slab_middle_A": {"S": -0.16}}, "structure": {"cell": {"a": 4.954, "c": 25.551}, "sites": [["Ba", "2a", 0, 0, 0], ["Ba", "4e", 0, 0, 0.1814], ["Hf", "4e", 0, 0, 0.4002], ["S", "2b", 0, 0, 0.5], ["S", "4e", 0, 0, 0.3024], ["S", "8g", 0, 0.5, 0.0958]], "relaxed_in": "r²SCAN+rVV10", "starting_structure": "a calculated one from the Alexandria database", "slab": {"atoms": 120, "thickness_A": 24.3, "surface_cell": {"a": 9.91, "b": 13.25, "gamma": 100.8}}}, "ground_state": {"method": "r²SCAN+rVV10", "program": "dft", "energy_above_hull_meV_per_atom": 5, "magnetic_order": "none"}, "notes_on_the_results": {"notes": ["Another cut of this face gives 0.67 J/m².", "The remaining notes are on the crystal's structure and ground state.", "At its size, the gap in r²SCAN+rVV10 is typically 20 to 40% too narrow, by our tests, and can be under half the real one."]}, "run_times": {"this_property": ["The learned potential PET-OMat, first guess at the structure, which DFT may not use (12 atoms): 10 s on 4 vCPUs (AMD EPYC).", "The learned potential PET-OMat, screening and relaxations of candidate slabs, 3 runs (at most 128 atoms): from 72 s (1 face) to 8.2 min (14 faces) on 16 vCPUs (AMD EPYC), summing to 12 min.", "r²SCAN+rVV10 relaxation in a fixed cell (12 atoms, 16 k-points, cell with vacuum, 5 steps): 20 s on 4 vCPUs (AMD EPYC).", "r²SCAN+rVV10 relaxation in a fixed cell, 7 runs (cell with vacuum): from 11 s (24 atoms, 16 k-points, 2 steps) to 2.8 min (120 atoms, 4 k-points, 8 steps) on 16 vCPUs (AMD EPYC), summing to 9.3 min.", "r²SCAN+rVV10 single point, 4 runs (12 atoms): from 12 s (25 k-points, cell with vacuum) to 15 s (108 k-points) on 4 vCPUs (AMD EPYC), summing to 51 s.", "r²SCAN+rVV10 single point, 12 runs: from 11 s (24 atoms, 36 k-points, cell with vacuum) to 2.3 min (120 atoms, 6 k-points, cell with vacuum) on 16 vCPUs (AMD EPYC), summing to 10 min.", "r²SCAN+rVV10 single point with band energies, 4 runs (cell with vacuum): from 23 s (24 atoms, 36 k-points, bands at 17 k-points) to 4.5 min (120 atoms, 6 k-points, bands at 14 k-points) on 16 vCPUs (AMD EPYC), summing to 12 min.", "r²SCAN+rVV10 single point with band energies, 2 runs (12 atoms, bands at 1 k-point): 8 s (25 k-points) and 11 s (64 k-points) on 4 vCPUs (AMD EPYC).", "HSE06 single point with band energies (12 atoms, 64 k-points, bands at 2 k-points): 24 s on 16 vCPUs (AMD EPYC).", "HSE06 single point, 4 runs (cell with vacuum): from 17 s (12 atoms, 16 k-points) to 3.2 min (60 atoms, 4 k-points) on 16 vCPUs (AMD EPYC), summing to 9.0 min.", "Together these used 14 vCPU-hours.", "These runs were for 4 cuts of its faces together."]}}